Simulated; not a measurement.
{"formula": "Al2SbAs", "space_group": "P-4m2", "property": "dielectric response", "method": {"name": "r²SCAN perturbation theory for the field, and r²SCAN+rVV10 finite displacements for the vibrations, at 0 K", "program": "dft", "known_error": "In our tests against measurements, in r²SCAN, electronic permittivities of main-group and closed-shell compounds were typically 4% too high (65 crystals), and static ones under 20 were 4% off (85, mostly measured at room temperature)."}, "notes": ["In our tests on crystals that have gaps under 1.5 eV and no Pb or Bi, the electronic permittivity was up to 40% off.", "The indices and the reflectance, at normal incidence, hold well below the gap and above the vibrations, and the polarisability is by Clausius and Mossotti's relation. A single permittivity is a mean over directions, and the single index and the reflectance follow from the mean electronic permittivity. The principal indices are listed lowest first, and the birefringence is their spread.", "Tensors have x along a and y in the plane of a and b, and a Born tensor is that of the atom at its site's listed position, with a row for each direction of the field.", "The listed frequencies are harmonic, at Γ and transverse, with each degenerate set given once. Stability away from Γ wasn't calculated.", "The static permittivity is for a cell that keeps its shape, so it leaves out any part from a piezoelectric strain.", "The values leave out spin–orbit coupling.", "The remaining notes are on the crystal's structure and ground state.", "Without spin–orbit coupling, a narrow gap in r²SCAN+rVV10 of a compound of Sb, Te, Hg or Tl can be too wide as well as too narrow.", "With spin–orbit coupling a gap in r²SCAN+rVV10 is usually too narrow, so it needn't be nearer the real one than the gap without."], "caution": "Some of these results are doubtful; see the notes after them.", "structure": {"cell": {"a": 4.177, "c": 5.92}, "sites": [["Al", "2g", 0, 0.5, 0.2692], ["Sb", "1a", 0, 0, 0], ["As", "1c", 0.5, 0.5, 0.5]], "relaxed_in": "r²SCAN+rVV10", "starting_structure": "an ordered model of a disordered alloy, made by putting other elements into a structure from the Materials Project or the Crystallography Open Database and relaxing it with the learned potential PET-OMat"}, "values": {"static_permittivity": 11.1, "electronic_permittivity": 9.36, "ionic_permittivity": 1.7, "refractive_index": 3.06, "principal_refractive_indices": [3.048, 3.048, 3.082], "birefringence": 0.034, "reflectance_below_the_gap": 0.257, "electronic_polarisability_Å3_per_formula_unit": 18.1, "static_permittivity_tensor": [[11.0, 0, 0], [0, 11.0, 0], [0, 0, 11.2]], "electronic_permittivity_tensor": [[9.29, 0, 0], [0, 9.29, 0], [0, 0, 9.5]], "born_charges_e": [{"site": "Al", "mean": 2.03, "tensor": [[2.16, 0, 0], [0, 1.88, 0], [0, 0, 2.04]]}, {"site": "Sb", "mean": -1.81, "tensor": [[-1.67, 0, 0], [0, -1.67, 0], [0, 0, -2.09]]}, {"site": "As", "mean": -2.24, "tensor": [[-2.37, 0, 0], [0, -2.37, 0], [0, 0, -1.98]]}], "infrared_active_frequencies_cm-1": [84, 185, 308, 335, 337], "permittivity_that_each_adds": [0.0, 0.0, 0.04, 1.1, 0.55], "other_optical_frequencies_cm-1": [367], "highest_polar_longitudinal_frequency_cm-1": 365}, "ground_state": {"method": "r²SCAN+rVV10", "program": "dft", "energy_above_hull_meV_per_atom": 37, "magnetic_order": "none"}, "notes_on_the_results": {"notes": ["The least direct gap is only 1.03 eV in r²SCAN, whose gaps are usually too narrow, so the electronic permittivity and the figures that follow from it may be too large. In our tests r²SCAN's ε∞ was 7% above measurement in GaAs, but 29% in Cu₂O, whose band edge has d states.", "Of the 1.70 that the ions add to the mean permittivity, 1.10 comes from the vibration at 335 cm⁻¹ (kinetic energy 78% Al and 13% As) and 0.55 from that at 337 cm⁻¹ (78% Al and 14% As). The polar vibrations' mean frequency, weighted by what each adds and taken over inverse squares, is 336 cm⁻¹.", "The lowest optical vibration's kinetic energy is 42% As, 34% Sb and 23% Al, and the highest one's 100% Al."]}, "run_times": {"this_property": ["r²SCAN+rVV10 finite-difference Γ-point phonons with their ground state (4 atoms, 216 k-points): 14 s on 16 vCPUs (AMD EPYC).", "r²SCAN DFPT permittivity and Born charges with their ground state (4 atoms, 216 k-points, 1,000-point k-mesh for the density and further k-points of its own for the field's response): 42 s on 4 vCPUs (AMD EPYC).", "Together these used 6.5 vCPU-minutes."]}}